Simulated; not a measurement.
{"formula": "C20H20I3N4O2Re", "space_group": "P-1", "property": "electric field gradients and quadrupole couplings", "method": {"name": "r²SCAN+rVV10", "program": "dft", "known_error": "In our tests on 74 crystals, 83 quadrupole couplings of various elements lay typically 10% from the measured ones, and within 25% four times in five, though small ones can be far off."}, "notes": ["The gradients are for atoms at rest. Vzz is the tensor's principal value of largest size. A coupling is the size of eQVzz/h, for the isotope's tabulated quadrupole moment Q (Stone, IAEA, INDC(NDS)-0833, 2021). A site's number counts its element's sites in the structure's order. The gradients are calculated with harder PAW data than usual, which can change the gradients at elements other than Re by about a tenth.", "Spin–orbit coupling is left out, which can move the gradients at and beside Re and I. In our tests it moved some heavy elements' by next to nothing, and Bi's in Bi₂Se₃ by over half.", "Our tests had no ²H, and no ¹⁴N in a molecule. Where water or a CH₃, NH₃ or NH₄ group turns, a measured coupling is an average, and can be far smaller."], "caution": "Some of these results are doubtful; see the notes after them.", "values": {"sites": {"N1": {"Vzz_1e21_V_per_m2": -4.48, "asymmetry": 0.15, "isotope": "14N", "quadrupole_coupling_size_MHz": 2.21, "highest_NQR_line_MHz": 1.74}, "N2": {"Vzz_1e21_V_per_m2": -4.5, "asymmetry": 0.15, "isotope": "14N", "quadrupole_coupling_size_MHz": 2.22, "highest_NQR_line_MHz": 1.75}, "H1": {"Vzz_1e21_V_per_m2": 2.73, "asymmetry": 0.05, "isotope": "2H", "quadrupole_coupling_size_MHz": 0.188, "highest_NQR_line_MHz": 0.144}, "H2": {"Vzz_1e21_V_per_m2": 2.73, "asymmetry": 0.06, "isotope": "2H", "quadrupole_coupling_size_MHz": 0.189, "highest_NQR_line_MHz": 0.144}, "H3": {"Vzz_1e21_V_per_m2": 2.65, "asymmetry": 0.06, "isotope": "2H", "quadrupole_coupling_size_MHz": 0.183, "highest_NQR_line_MHz": 0.14}, "H4": {"Vzz_1e21_V_per_m2": 2.79, "asymmetry": 0.05, "isotope": "2H", "quadrupole_coupling_size_MHz": 0.193, "highest_NQR_line_MHz": 0.147}, "H5": {"Vzz_1e21_V_per_m2": 2.64, "asymmetry": 0.08, "isotope": "2H", "quadrupole_coupling_size_MHz": 0.182, "highest_NQR_line_MHz": 0.14}, "H6": {"Vzz_1e21_V_per_m2": 2.71, "asymmetry": 0.07, "isotope": "2H", "quadrupole_coupling_size_MHz": 0.187, "highest_NQR_line_MHz": 0.144}, "H7": {"Vzz_1e21_V_per_m2": 2.71, "asymmetry": 0.05, "isotope": "2H", "quadrupole_coupling_size_MHz": 0.187, "highest_NQR_line_MHz": 0.143}, "H8": {"Vzz_1e21_V_per_m2": 2.7, "asymmetry": 0.06, "isotope": "2H", "quadrupole_coupling_size_MHz": 0.186, "highest_NQR_line_MHz": 0.143}, "H9": {"Vzz_1e21_V_per_m2": 2.7, "asymmetry": 0.08, "isotope": "2H", "quadrupole_coupling_size_MHz": 0.187, "highest_NQR_line_MHz": 0.144}, "H10": {"Vzz_1e21_V_per_m2": 2.61, "asymmetry": 0.06, "isotope": "2H", "quadrupole_coupling_size_MHz": 0.181, "highest_NQR_line_MHz": 0.138}, "Re": {"Vzz_1e21_V_per_m2": -64.6, "asymmetry": 0.06, "Vzz_axis": "towards a neighbouring O", "isotope": "187Re", "quadrupole_coupling_size_MHz": 3030, "highest_NQR_line_MHz": 908}, "C1": {"Vzz_1e21_V_per_m2": 3.55, "asymmetry": 0.98}, "C2": {"Vzz_1e21_V_per_m2": 3.77, "asymmetry": 0.07}, "C3": {"Vzz_1e21_V_per_m2": 3.48, "asymmetry": 0.99}, "C4": {"Vzz_1e21_V_per_m2": 3.95, "asymmetry": 0.07}, "C5": {"Vzz_1e21_V_per_m2": 4.42, "asymmetry": 0.05}, "C6": {"Vzz_1e21_V_per_m2": 3.37, "asymmetry": 0.99}, "C7": {"Vzz_1e21_V_per_m2": 3.87, "asymmetry": 0.06}, "C8": {"Vzz_1e21_V_per_m2": 4.56, "asymmetry": 0.02}, "C9": {"Vzz_1e21_V_per_m2": -3.38, "asymmetry": 0.98}, "C10": {"Vzz_1e21_V_per_m2": 4.05, "asymmetry": 0.12}, "O": {"Vzz_1e21_V_per_m2": -8.11, "asymmetry": 0.01, "isotope": "17O", "quadrupole_coupling_size_MHz": 5.02, "highest_NQR_line_MHz": 1.51}, "I1": {"Vzz_1e21_V_per_m2": 140, "asymmetry": 0.01, "isotope": "127I", "quadrupole_coupling_size_MHz": 2335, "highest_NQR_line_MHz": 700}, "I2": {"Vzz_1e21_V_per_m2": 72.1, "asymmetry": 0.01, "isotope": "127I", "quadrupole_coupling_size_MHz": 1200, "highest_NQR_line_MHz": 360}}}, "structure": {"cell": {"a": 7.957, "b": 8.95, "c": 9.313, "alpha": 91.8, "beta": 102.1, "gamma": 104.22}, "sites": [["N", "2i", 0.0565, 0.9366, 0.2206], ["N", "2i", 0.105, 0.8255, 0.9195], ["H", "2i", 0.0273, 0.5441, 0.2214], ["H", "2i", 0.1262, 0.3165, 0.5615], ["H", "2i", 0.138, 0.3373, 0.1237], ["H", "2i", 0.1522, 0.8231, 0.621], ["H", "2i", 0.1774, 0.2358, 0.8167], ["H", "2i", 0.2922, 0.1071, 0.2789], ["H", "2i", 0.2995, 0.5099, 0.7746], ["H", "2i", 0.3628, 0.0433, 0.5385], ["H", "2i", 0.3554, 0.9726, 0.9532], ["H", "2i", 0.4935, 0.7745, 0.8677], ["Re", "1a", 0, 0, 0], ["C", "2i", 0.0001, 0.6826, 0.8704], ["C", "2i", 0.0281, 0.2232, 0.5921], ["C", "2i", 0.0586, 0.1798, 0.7344], ["C", "2i", 0.0648, 0.5678, 0.8163], ["C", "2i", 0.1253, 0.855, 0.509], ["C", "2i", 0.2049, 0.0137, 0.3195], ["C", "2i", 0.2429, 0.976, 0.4634], ["C", "2i", 0.2435, 0.5981, 0.8133], ["C", "2i", 0.2785, 0.8556, 0.9145], ["C", "2i", 0.3519, 0.7452, 0.8637], ["O", "2i", 0.2117, 0.1316, 0.0341], ["I", "1h", 0.5, 0.5, 0.5], ["I", "2i", 0.4292, 0.6755, 0.2423]], "relaxed_in": "r²SCAN+rVV10", "starting_structure": "a measured one from the Crystallography Open Database"}, "ground_state": {"method": "r²SCAN+rVV10", "program": "dft", "energy_above_hull_meV_per_atom": 229, "magnetic_order": "none"}, "notes_on_the_results": {"notes": ["By Löwdin's projections, Re's d orbitals hold 5.02 electrons, and dxy + dx²−y² − (dxz + dyz)/2 − dz² is +0.73, with z along the axis of Vzz. These counts move charge from anions to cations, so they compare only between sites with like neighbours, and to about 0.03 electron. A positive imbalance makes Vzz more positive, but uneven p orbitals, which aren't counted, often outweigh it.", "Where the asymmetry is near 1, Vzz's sign and axis say little.", "The remaining notes are on the crystal's structure and ground state.", "In our tests on crystals of molecules, so narrow a gap in r²SCAN+rVV10 was typically 25 to 40% narrower than HSE06's."]}, "run_times": {"this_property": ["r²SCAN+rVV10 single point with electric field gradients (50 atoms, 72 k-points, 800 eV cutoff): 59 s on 16 vCPUs (AMD EPYC).", "r²SCAN+rVV10 single point (50 atoms, 72 k-points): 1.8 min on 16 vCPUs (Intel Xeon).", "Together these used 45 vCPU-minutes."]}}